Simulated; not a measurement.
{"material": "amorphous SiO₂/largely crystalline HfO₂ with an oxide layer of 75% Ti and 25% Nb", "family": "dipole layers between amorphous silica and largely crystalline hafnia", "design": {"dopant": "Ti", "codopant": "Nb", "share": 25}, "added_cations_1e14_per_cm2": {"Nb": 1.81, "Ti": 5.44}, "method": "Learned potentials made this structure. NEP89 quenched the two films, and PET-MAD relaxed them, and then, with every mass set to 25 u, melted the middle of the stack at 5000 K, held it at 3200 K for 4.5 ps, cooled it to 1400 K in 9 ps and then to 100 K, and relaxed it. r²SCAN at 500 eV (PAW, Γ point, dipole correction) then relaxed it for up to 12 steps, towards 0.12 eV/Å. Atoms tagged 0 stayed where the potentials put them, and those tagged 2 moved as one body. The undoped stacks' and crystalline oxides' values were calculated beforehand in the DFT code, with the same PAW files. A threshold shift is the vacuum step of a blank, which is the same stack with a layer of HfO₂, less this stack's.", "check_against_measurements": "This method missed its check: for six elements, differences between mean shifts were 0.32 V off, where 0.25 was allowed and predicting no change gives 0.44. That supports a large change's direction, and not its size. The other quantities are unchecked. No measured shift was compared for Nb. Measured with Ti alone, in other stacks: about +0.25 V for 1 nm of its oxide (Maeng et al., Applied Physics Letters 96, 082905, 2010).", "limits": "There is no silicon channel, gate metal or fixed charge, and the layer was put at the interface by hand. The potentials have no explicit long-range electrostatics. PET-MAD's energies favour large dipoles more than r²SCAN's do, so it probably exaggerates differences between layers. The slab's free faces can set its gap. The melt's height is fixed by an assumed volume for each oxide, which the added thickness mostly repeats.", "note": "This is one small glass. Its step scatters from glass to glass by 0.6 to 1.2 V, depending on the layer, so only the mean of many is a prediction. A state's shares are as the DFT code divides it among the atoms, and another division would give other shares.", "zero_of_the_shifts": "The blank only adds HfO₂ to HfO₂, which should shift nothing, yet its vacuum step lies 0.26 ± 0.05 V from that of the stack with no layer, for an unknown cause. So the zero of these shifts is unsure by about that much, and those from the blank were mostly more negative than the measured ones. This layer's mean shift is negative from the blank and positive from the stack with no layer, so the calculation doesn't show which way it moves a threshold.", "threshold_shift_of_all_cells_V": {"mean": -0.107, "standard_error": 0.066, "cells": 125, "mean_from_the_stack_with_no_layer": 0.155}, "r2SCAN": {"vacuum_step_hafnia_less_silica_eV": -0.118, "slab_gap_eV": 2.459, "highest_filled_state_shares": {"O": 0.96, "Si": 0.0, "Hf": 0.04, "Ti": 0.0, "Nb": 0.0}, "lowest_empty_state_shares": {"O": 0.24, "Si": 0.01, "Hf": 0.02, "Ti": 0.72, "Nb": 0.02}, "threshold_shift_V": -1.278, "largest_force_left_eV_per_angstrom": 0.198, "dopants": {"Nb": {"effective_coordination_number": 5.25, "oxygen_bond_angstrom": 1.966, "share_of_its_oxygens_on_Si": 0.0, "share_of_its_oxygens_on_Hf": 0.92}, "Ti": {"effective_coordination_number": 4.45, "oxygen_bond_angstrom": 1.87, "share_of_its_oxygens_on_Si": 0.3, "share_of_its_oxygens_on_Hf": 0.61}}, "Si_O_Si_bridges": 44, "oxygens_on_one_Si": 8, "O_O_bonds": 0}, "structure_from_the_learned_potentials": {"cell_angstrom": [10.5, 10.5, 29.0], "elements": "O O Si O Si O O O O O Si Si O O O O O O O Si O O Si O O O O O Si O O O O Si O Si O Si O O Si O O O Si O O O Si O Si Si Si Si Si O O O O O O O O O Si Si Si Si O Si O Si O O O Hf O O O O O O O Hf Hf O O O O O Hf Hf O O O O O O Hf Hf O O Hf O Hf O O Hf Hf O Hf Hf O O Hf O Hf O O Hf O O O O O O Hf O Hf O O Hf O O O Hf O Hf Hf O O Hf Hf O O Ti O O O O O O O Ti O O Ti Nb O Nb O O O Ti O Ti Ti O O", "tags": "1110110010000111110001001100101010111010100110110100000000110000011111112122121211122221112122111121111112211221122212222121222211221112112221121111111111111111111111111", "positions_angstrom": [[2.537, 3.715, 12.222], [10.155, 4.694, 9.382], [2.14, 0.571, 9.447], [2.556, 7.418, 8.625], [0.913, 1.447, 12.094], [9.039, 9.945, 14.579], [2.048, 0.667, 7.798], [3.734, 3.728, 5.864], [1.681, 9.534, 9.755], [0.396, 8.59, 7.58], [4.088, 7.032, 8.274], [5.14, 9.681, 6.745], [4.251, 5.845, 7.187], [0.466, 4.971, 16.315], [5.024, 10.345, 11.795], [8.009, 1.54, 13.315], [0.108, 7.364, 9.779], [0.338, 5.718, 11.684], [7.866, 5.01, 7.475], [4.957, 4.532, 6.548], [5.914, 10.472, 7.947], [8.228, 0.008, 9.187], [1.022, 4.642, 8.438], [4.654, 8.32, 7.484], [6.238, 1.485, 10.147], [6.422, 8.886, 10.095], [7.579, 8.41, 7.776], [7.849, 2.363, 8.214], [8.781, 2.52, 12.272], [9.134, 9.117, 5.703], [8.063, 3.968, 12.322], [1.551, 3.405, 7.526], [7.101, 4.172, 9.851], [1.189, 8.236, 8.928], [7.499, 9.594, 12.409], [0.107, 9.779, 13.95], [3.435, 6.343, 11.769], [7.139, 3.821, 8.294], [3.949, 4.154, 14.56], [9.204, 5.132, 5.332], [9.936, 6.008, 10.322], [6.347, 9.361, 5.67], [3.873, 10.435, 6.072], [2.168, 4.902, 9.555], [6.128, 9.194, 11.65], [7.524, 7.031, 5.589], [5.468, 7.835, 12.177], [1.192, 1.446, 10.469], [2.306, 0.413, 6.214], [3.648, 0.996, 9.9], [7.704, 5.474, 5.926], [7.001, 9.549, 8.77], [0.225, 5.644, 5.72], [2.143, 3.384, 5.984], [7.676, 8.526, 6.15], [5.615, 3.677, 7.765], [6.231, 4.824, 5.52], [2.024, 1.841, 5.481], [4.894, 6.7, 9.652], [8.723, 1.975, 10.76], [0.423, 7.21, 5.264], [0.58, 5.734, 7.313], [1.295, 9.807, 5.548], [1.266, 4.502, 5.155], [0.193, 8.676, 5.988], [4.938, 6.595, 11.283], [7.386, 4.929, 11.223], [7.76, 1.495, 9.586], [8.421, 6.154, 10.854], [7.695, 0.005, 13.74], [4.765, 2.372, 12.096], [4.866, 1.221, 10.956], [9.18, 6.864, 22.01], [9.87, 7.607, 16.494], [7.43, 9.617, 23.784], [5.683, 8.328, 23.404], [4.87, 7.977, 19.466], [2.185, 4.344, 21.82], [1.661, 5.834, 14.087], [3.934, 1.934, 23.843], [2.23, 9.254, 18.157], [0.44, 3.57, 18.72], [1.088, 1.342, 17.36], [9.187, 3.086, 23.408], [0.432, 0.5, 22.31], [5.688, 4.336, 21.824], [0.436, 1.934, 23.837], [7.382, 4.729, 16.148], [7.345, 7.511, 15.831], [0.484, 5.49, 20.23], [9.181, 8.329, 23.402], [9.207, 9.771, 19.661], [3.928, 9.618, 23.778], [7.432, 7.177, 23.831], [1.76, 2.909, 15.487], [3.779, 5.573, 20.138], [3.104, 4.24, 17.61], [10.333, 8.063, 19.49], [7.432, 5.745, 22.304], [8.217, 9.272, 16.661], [7.471, 0.22, 20.257], [2.209, 1.439, 13.044], [5.677, 5.994, 19.645], [0.4, 0.413, 20.075], [2.184, 0.601, 19.104], [3.929, 7.179, 23.83], [3.932, 4.374, 23.776], [2.118, 4.509, 19.602], [6.007, 6.14, 15.846], [0.428, 9.62, 23.775], [3.931, 5.748, 22.304], [9.21, 4.506, 19.71], [7.543, 5.705, 20.226], [7.436, 1.932, 23.845], [3.933, 0.5, 22.316], [0.434, 4.375, 23.772], [2.61, 5.094, 15.732], [5.686, 9.587, 21.826], [2.183, 6.867, 22.006], [5.687, 3.083, 23.411], [2.185, 1.615, 22.022], [1.172, 10.252, 15.062], [5.682, 6.861, 22.014], [7.508, 8.984, 18.495], [2.18, 9.59, 21.82], [9.184, 4.34, 21.821], [2.185, 3.086, 23.406], [5.685, 1.611, 22.029], [7.525, 2.753, 17.234], [4.966, 9.376, 17.166], [9.183, 1.615, 22.024], [7.434, 0.498, 22.317], [8.263, 2.926, 19.01], [0.109, 0.089, 12.549], [5.623, 1.246, 18.505], [2.181, 8.331, 23.4], [1.979, 6.798, 17.701], [3.808, 7.825, 17.707], [0.431, 5.75, 22.298], [7.437, 4.373, 23.779], [9.176, 9.59, 21.824], [5.738, 9.905, 19.549], [5.355, 0.634, 16.248], [0.433, 7.179, 23.826], [5.554, 6.413, 17.704], [0.164, 6.454, 13.451], [3.942, 1.235, 14.826], [10.374, 2.648, 12.529], [3.453, 1.112, 17.252], [9.286, 2.852, 16.318], [2.992, 2.588, 19.516], [6.453, 10.256, 14.716], [5.686, 4.044, 18.85], [0.424, 3.023, 16.956], [0.245, 8.235, 13.542], [5.966, 5.436, 11.766], [0.64, 8.152, 17.946], [9.253, 5.806, 16.26], [3.971, 6.672, 15.838], [4.487, 2.818, 18.225], [9.231, 5.827, 14.277], [8.95, 5.58, 18.058], [7.47, 0.755, 16.765], [3.599, 2.672, 13.46], [5.525, 2.732, 16.505], [2.225, 1.153, 15.743], [2.178, 5.134, 11.39], [3.897, 0.138, 20.106], [9.877, 9.784, 17.68]]}, "structure_after_r2SCAN": {"cell_angstrom": [10.5, 10.5, 29.0], "elements": "O O Si O Si O O O O O Si Si O O O O O O O Si O O Si O O O O O Si O O O O Si O Si O Si O O Si O O O Si O O O Si O Si Si Si Si Si O O O O O O O O O Si Si Si Si O Si O Si O O O Hf O O O O O O O Hf Hf O O O O O Hf Hf O O O O O O Hf Hf O O Hf O Hf O O Hf Hf O Hf Hf O O Hf O Hf O O Hf O O O O O O Hf O Hf O O Hf O O O Hf O Hf Hf O O Hf Hf O O Ti O O O O O O O Ti O O Ti Nb O Nb O O O Ti O Ti Ti O O", "tags": "1110110010000111110001001100101010111010100110110100000000110000011111112122121211122221112122111121111112211221122212222121222211221112112221121111111111111111111111111", "positions_angstrom": [[2.553, 3.572, 12.173], [10.107, 4.666, 9.313], [2.16, 0.566, 9.449], [2.556, 7.418, 8.625], [0.936, 1.42, 12.095], [9.102, 9.765, 14.394], [2.048, 0.667, 7.798], [3.734, 3.728, 5.864], [1.671, 9.538, 9.753], [0.396, 8.59, 7.58], [4.088, 7.032, 8.274], [5.14, 9.681, 6.745], [4.251, 5.845, 7.187], [0.342, 4.811, 15.958], [5.066, 10.347, 11.81], [7.984, 1.42, 13.271], [0.104, 7.341, 9.76], [0.313, 5.616, 11.604], [7.866, 5.01, 7.475], [4.957, 4.532, 6.548], [5.914, 10.472, 7.947], [8.233, -0.009, 9.187], [1.022, 4.642, 8.438], [4.654, 8.32, 7.484], [6.262, 1.472, 10.142], [6.346, 8.864, 10.035], [7.579, 8.41, 7.776], [7.849, 2.363, 8.214], [8.771, 2.444, 12.269], [9.134, 9.117, 5.703], [7.999, 3.863, 12.306], [1.551, 3.405, 7.526], [7.073, 4.16, 9.847], [1.189, 8.236, 8.928], [7.573, 9.531, 12.214], [0.146, 9.61, 13.742], [3.464, 6.287, 11.748], [7.139, 3.821, 8.294], [4.206, 4.232, 14.541], [9.204, 5.132, 5.332], [9.923, 5.973, 10.268], [6.347, 9.361, 5.67], [3.873, 10.435, 6.072], [2.106, 4.906, 9.612], [6.126, 9.167, 11.597], [7.524, 7.031, 5.589], [5.457, 7.823, 12.137], [1.251, 1.474, 10.475], [2.306, 0.413, 6.214], [3.68, 0.95, 9.895], [7.704, 5.474, 5.926], [7.001, 9.549, 8.77], [0.225, 5.644, 5.72], [2.143, 3.384, 5.984], [7.676, 8.526, 6.15], [5.615, 3.677, 7.765], [6.231, 4.824, 5.52], [2.024, 1.841, 5.481], [4.911, 6.663, 9.63], [8.765, 1.953, 10.736], [0.423, 7.21, 5.264], [0.58, 5.734, 7.313], [1.295, 9.807, 5.548], [1.266, 4.502, 5.155], [0.193, 8.676, 5.988], [4.954, 6.564, 11.26], [7.389, 4.887, 11.226], [7.778, 1.485, 9.579], [8.419, 6.108, 10.84], [7.762, -0.156, 13.602], [4.784, 2.381, 12.062], [4.893, 1.21, 10.953], [9.122, 6.518, 21.69], [9.726, 7.389, 16.123], [7.372, 9.271, 23.464], [5.625, 7.982, 23.084], [4.864, 7.655, 19.134], [2.126, 3.998, 21.5], [1.752, 5.612, 13.756], [3.876, 1.588, 23.522], [2.16, 8.973, 17.793], [0.399, 3.32, 18.358], [1.089, 1.192, 16.931], [9.128, 2.74, 23.088], [0.374, 0.154, 21.99], [5.63, 3.99, 21.503], [0.378, 1.588, 23.517], [7.258, 4.413, 15.843], [7.286, 7.01, 15.56], [0.444, 5.184, 19.91], [9.123, 7.983, 23.082], [9.152, 9.458, 19.34], [3.869, 9.273, 23.458], [7.373, 6.831, 23.51], [1.913, 2.878, 15.205], [3.714, 5.265, 19.832], [3.074, 4.017, 17.356], [10.302, 7.748, 19.089], [7.374, 5.399, 21.984], [8.114, 8.901, 16.354], [7.418, -0.112, 19.921], [2.193, 1.372, 13.107], [5.607, 5.691, 19.312], [0.353, 0.106, 19.724], [2.118, 0.315, 18.721], [3.871, 6.833, 23.51], [3.874, 4.028, 23.456], [2.078, 4.17, 19.338], [5.712, 5.687, 15.458], [0.37, 9.274, 23.454], [3.872, 5.402, 21.984], [9.161, 4.239, 19.4], [7.482, 5.398, 19.893], [7.378, 1.586, 23.525], [3.874, 0.154, 21.996], [0.376, 4.029, 23.451], [2.439, 5.076, 15.649], [5.628, 9.241, 21.505], [2.125, 6.521, 21.686], [5.628, 2.737, 23.09], [2.127, 1.269, 21.702], [1.251, 10.008, 14.832], [5.624, 6.515, 21.694], [7.49, 8.603, 18.186], [2.121, 9.244, 21.5], [9.126, 3.994, 21.5], [2.127, 2.74, 23.086], [5.627, 1.266, 21.709], [7.54, 2.468, 16.936], [4.992, 9.14, 16.972], [9.125, 1.269, 21.704], [7.376, 0.152, 21.997], [8.268, 2.642, 18.703], [0.134, 0.022, 12.408], [5.544, 0.96, 18.246], [2.123, 7.985, 23.079], [1.924, 6.539, 17.17], [3.77, 7.601, 17.376], [0.373, 5.404, 21.978], [7.378, 4.027, 23.458], [9.118, 9.244, 21.504], [5.661, 9.596, 19.236], [5.357, 0.376, 15.999], [0.374, 6.833, 23.506], [5.334, 5.984, 17.346], [0.165, 6.293, 13.362], [4.068, 1.149, 14.546], [10.359, 2.578, 12.563], [3.431, 0.844, 16.885], [9.259, 2.633, 15.961], [2.932, 2.257, 19.182], [6.542, 9.882, 14.552], [5.665, 3.725, 18.587], [0.398, 2.908, 16.579], [0.265, 8.081, 13.285], [5.985, 5.424, 11.785], [0.535, 7.931, 17.531], [8.922, 5.588, 15.933], [3.881, 6.672, 15.507], [4.461, 2.539, 17.934], [9.188, 5.565, 13.98], [8.913, 5.327, 17.735], [7.44, 0.482, 16.547], [3.679, 2.704, 13.476], [5.539, 2.446, 16.253], [2.238, 1.027, 15.363], [2.18, 5.077, 11.482], [3.798, -0.206, 19.754], [9.802, 9.519, 17.354]]}, "run_times": ["melt and quench of 2 cells with the learned potential PET-MAD, 64 runs (169 atoms): 2,472 to 5,498 s each on 4 vCPUs (AMD EPYC, Intel Xeon).", "r²SCAN relaxation, 127 runs (169 atoms): 113 to 826 s each on 16 vCPUs (AMD EPYC, Intel Xeon).", "HSE06 single point, 4 runs (169 atoms): 507 to 950 s each on 16 vCPUs (AMD EPYC, Intel Xeon)."]}